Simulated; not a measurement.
{"formula": "CrNb3(PO4)6", "space_group": "R3", "property": "lattice thermal conductivity", "of": {"temperature_K": 600}, "method": {"name": "the phonons' Boltzmann equation with three-phonon, four-phonon and isotope scattering but none by spins, and wave-like tunnelling between branches, on forces from r²SCAN+U", "program": "The DFT code, phono3py 4.13 and FourPhonon 1.3, with our own scripts for the force constants", "known_error": "In our tests near 300 K, some in PBEsol, crystals that were too anharmonic for this method or had imaginary modes came out at 0.3 to 4 times the measured value."}, "notes": ["The crystal is taken as perfectly ordered, and any mixing of its elements on one kind of site, as in a solid solution, would usually lower the conductivity, and greatly if their masses differ widely.", "The forces are those of the ferromagnetic state that was calculated, at 0 K. Heat that the spins carry is left out, and so is their scattering of phonons. That scattering would lower the lattice's part, above all where the spins are disordered. In our test at 300 K, MnF₂, MnO and MnTe, and NiO and Fe₂O₃ with a U, came out at 0.7 to 1.4 times their measured conductivities, but Cr₂O₃ at 3.4 times.", "An element's sites are numbered in the order in which the structure lists them.", "Wavevectors q are in the reciprocal axes of the conventional cell.", "The remaining notes are on the crystal's structure and ground state.", "In our tests on oxides, the gap in r²SCAN with a U missed measured ones by 0.5 eV on average, and was about as often too wide as too narrow.", "r²SCAN+U can choose the wrong magnetic order, or give one to a crystal that really has none."], "caution": "Some of these results are doubtful; see the notes after them.", "structure": {"cell": {"a": 8.615, "c": 22.204}, "sites": [["Cr", "3a", 0, 0, 0.0013], ["Nb", "3a", 0, 0, 0.2176], ["Nb", "3a", 0, 0, 0.4991], ["Nb", "3a", 0, 0, 0.715], ["P", "9b", 0.0042, 0.2789, 0.1051], ["P", "9b", 0.0084, 0.7183, 0.6083], ["O", "9b", 0.0159, 0.824, 0.5513], ["O", "9b", 0.048, 0.2106, 0.7622], ["O", "9b", 0.013, 0.8199, 0.2661], ["O", "9b", 0.0558, 0.2088, 0.0518], ["O", "9b", 0.1535, 0.4739, 0.1165], ["O", "9b", 0.1609, 0.4731, 0.83], ["O", "9b", 0.1736, 0.709, 0.3286], ["O", "9b", 0.1812, 0.7209, 0.6161]], "relaxed_in": "r²SCAN+U (U = 1 eV on Cr)", "starting_structure": "a calculated one from the Materials Project"}, "values": {"conductivity_W_per_m_K": null}, "ground_state": {"method": "r²SCAN+U", "program": "dft", "energy_above_hull_meV_per_atom": 0, "magnetic_order": "ferromagnetic", "kind_of_order_is_decided_in_this_method": false}, "notes_on_the_results": {"notes": ["The conductivity isn't settled, since the calculation gives its phonons a mean width of 8.3% of their frequencies, which is too wide for the method, whose limit is 8%. That width may be the method's error, since the crystal has stiff bonds, with phonons up to 1291 cm⁻¹, and where such bonds swing, as in a molecular ion, this method can overstate four-phonon scattering. Without four-phonon scattering, whose calculated rates are unsure once they are so high, the mean width would be 4.0%. The fitted force constants give no imaginary phonon.", "The solution itself came to 1.30 W/(m K), as a mean over directions. That and the figures below may be far off, and count as no values. In our tests, crystals that were too anharmonic mostly came out at 0.4 to 0.9 times their measured conductivities, but CuI at 4 times. The force constants were fitted to the forces in 92 randomly displaced supercells, with Born charges found by perturbation theory with PBEsol+U, on the crystal as relaxed in that, with a U of 2.8 eV on Cr.", "By direction, the solution came to 1.35 W/(m K) in the plane of a and b, and 1.20 along c.", "The heat capacity is 2.53 MJ/(m³ K). In displacements as large as classical thermal motion's, the cubic forces are 19% of the harmonic ones. The strongest bonds set that figure, which says little of a loosely held atom. Over all the modes, most of which carry little heat, the phonons' widths are on average 8.3% of their frequencies, and would be 4.0% without four-phonon scattering. Four-phonon collisions make 38% of the scattering of those that carry the heat.", "Half of the heat is carried by phonons below 114 cm⁻¹, and nine tenths below 378, in a spectrum that reaches 1291 and whose widest gap runs from 665 to 911. Half is carried by free paths of over 0.77 nm, in modes that hold 3.9% of the heat capacity. Half is carried by phonons that are faster than 1.9 km/s, and half by those that live longer than 0.43 ps. These medians follow whichever modes still carry the heat, so more scattering can raise them.", "By frequency, in steps of 50 cm⁻¹ from zero, the shares of the heat are 27, 18, 17, 10, 6, 7, 3, 3, 3 and 0%, with 5% above 500. By branch, counted from the lowest at each wavevector, the first 6 carry 22, 8, 3, 2, 3 and 3%, and the other 96 together 57%.", "These are the 8 modes with the largest shares of the heat on this mesh of 225 wavevectors, each with its number of equivalent wavevectors, its frequency, speed and lifetime, and their joint share: branch 1 at q = (0, 1/5, 1/3), ×6, 33 cm⁻¹, 3.6 km/s, 3.5 ps, 5.7%; branch 1 at q = (1/5, 0, 0), ×6, 35 cm⁻¹, 3.8 km/s, 2.5 ps, 5.4%; branch 1 at q = (1/5, 0, 1/3), ×6, 36 cm⁻¹, 3.8 km/s, 2.5 ps, 4.4%; branch 2 at q = (1/5, 0, 1/3), ×6, 45 cm⁻¹, 3.8 km/s, 1.1 ps, 2.0%; branch 1 at q = (1/5, 0, 2/3), ×6, 39 cm⁻¹, 3.0 km/s, 1.8 ps, 1.6%; branch 1 at q = (0, 0, 1/3), ×2, 20 cm⁻¹, 3.9 km/s, 3.7 ps, 1.4%; branch 3 at q = (0, 0, 1/3), ×2, 24 cm⁻¹, 4.5 km/s, 1.7 ps, 0.9%; branch 2 at q = (0, 0, 1/3), ×2, 21 cm⁻¹, 4.3 km/s, 1.7 ps, 0.8%. The modes nearest Γ also stand for the longer waves that the mesh misses, so their shares, and those of the lowest frequencies, depend on the mesh. The four-phonon rates are sampled at random, so the lifetime and share of a mode that is scattered mostly that way can be far off.", "It would be 33% higher without four-phonon scattering, the same with one isotope of each element, and the same by relaxation times, which treat every collision as resisting the flow. Tunnelling between modes gives 75% of it, or 0.98 W/(m K), which is left out of the shares of the heat above. Our own correction for the longest sound waves, which phono3py's mesh samples poorly, gives 2% of the conductivity. In grains of 100 nm, whose walls scatter every phonon, it is 1.29 W/(m K), or 99% as much. That includes 0.98 W/(m K) of tunnelling, which was calculated again with the walls' scattering added to the modes' widths. Of the heat in those grains, tunnelling aside, half is carried below 116 cm⁻¹ and nine tenths below 381, and the lowest three branches carry 32%. With tunnelling, the conductivity within such a grain is 1.33 W/(m K) along a, 1.33 along b and 1.20 along c. Tunnelling isn't calculated again for the mean values without four-phonon scattering and with one isotope of each element, but is held at 0.98 W/(m K).", "By the fitted force constants, the lowest optical mode at Γ is 54 cm⁻¹, with 90% of its kinetic energy on O (21% on O4 and 18% on O7); and the lowest mode of the waves that double the cell, at q = (1/2, 0, 1/2), is 43 cm⁻¹, with 72% of its kinetic energy on O (16% on O4 and 14% on O2) and 17% on P (12% on P1). A mode can be low because its atoms are heavy, so these shares needn't show which atom is held most loosely.", "At 600 K its phonons are strongly damped. Heat then also shifts their frequencies, which is left out, and can change the value by a third or more. The widths and the four-phonon share may be too high, and the conductivity too low, since the crystal has stiff bonds, with phonons up to 1291 cm⁻¹, and where such bonds swing, as in a molecular ion, this method can overstate four-phonon scattering.", "A separate calculation of its harmonic spectrum, by frozen waves, found no imaginary mode at its own wavevectors.", "The remaining notes are on the crystal's structure and ground state.", "The magnetic order is undecided, since the lowest states are too close to rank with confidence. The spins lie 8.6 Å or more apart and hardly couple, so they would be paramagnetic at all but the lowest temperatures."]}, "run_times": {"this_property": ["Drawing of randomly displaced supercells: 7 s on 4 vCPUs (Intel Xeon).", "r²SCAN+U single point, 96 runs (spin-polarised): from 14 s (136 atoms, 2 k-points) to 2.4 min (170 atoms, 4 k-points) on 16 vCPUs, summing to 92 min.", "PBEsol+U single point (34 atoms, 25 k-points, spin-polarised): 39 s on 4 vCPUs (Intel Xeon).", "PBEsol+U single point (34 atoms, 98 k-points, spin-polarised): 28 s on 16 vCPUs (Intel Xeon).", "PBEsol+U relaxation (34 atoms, 25 k-points, spin-polarised, 7 steps): 35 s on 16 vCPUs (Intel Xeon).", "PBEsol+U single point with band energies, 3 runs (34 atoms, 98 k-points, spin-polarised): from 50 s (bands at 7 k-points) to 89 s (bands at 44 k-points) on 16 vCPUs (Intel Xeon), summing to 3.7 min.", "PBEsol+U DFPT permittivity and Born charges with their ground state (34 atoms, 50 k-points, further k-points of its own for the field's response, spin-polarised): 44 s on 16 vCPUs (AMD EPYC).", "phono3py and FourPhonon, phonon Boltzmann transport with three-phonon scattering and randomly sampled four-phonon processes, after a fit of force constants to given forces (34 atoms, 225 three-phonon q-points): 18 min on 16 vCPUs (AMD EPYC).", "Together these used 31 vCPU-hours."]}}